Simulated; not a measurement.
{"formula": "In2Ti3S6", "space_group": "P-1", "property": "band gap", "method": {"name": "HSE06, without phonons or spin–orbit coupling", "program": "dft", "known_error": "In our tests on 44 magnetic insulators of 3d metals, HSE06 missed the measured gap, mostly an edge of absorption, by 0.7 eV on average, and was usually too wide."}, "notes": ["Whether the gap is direct is judged in the zone of the magnetic cell, which is twice as large as the crystal's primitive cell and folds its bands.", "HSE06 can hold up moments and open a false gap in a compound that is really a metal, as many with one d electron or a mixed valence are.", "HSE06 with spin–orbit coupling isn't set up here for magnets.", "Spin–orbit coupling, which is left out, may change this gap.", "The remaining notes are on the crystal's structure and ground state.", "Without a U, r²SCAN can turn an insulating sulfide or selenide with moments into a metal, as r²SCAN did GaV₄S₈ in our tests, though most such metals had no gap in HSE06 either."], "caution": "The crystal's structure or ground state is in some doubt; see the notes after the results.", "values": {"band_gap_eV": 0.54, "gap_type": "indirect", "least_direct_gap_eV": 0.61, "band_gap_with_spin_orbit_eV": null, "sizes_of_the_largest_moments_within_atomic_spheres_μB": {"Ti": 0.63}}, "structure": {"cell": {"a": 5.99, "b": 5.999, "c": 8.3, "alpha": 75.99, "beta": 83.37, "gamma": 60.05}, "sites": [["In", "2i", 0.3234, 0.8552, 0.4244], ["Ti", "1a", 0, 0, 0], ["Ti", "2i", 0.345, 0.3115, 0.9999], ["S", "2i", 0.0028, 0.2737, 0.1747], ["S", "2i", 0.3276, 0.0625, 0.8164], ["S", "2i", 0.3358, 0.6072, 0.1748]], "relaxed_in": "r²SCAN", "starting_structure": "a calculated one from the Alexandria database"}, "ground_state": {"method": "r²SCAN", "program": "dft", "energy_above_hull_meV_per_atom": 58, "band_gap_eV": 0.0, "magnetic_order": "antiferromagnetic"}, "notes_on_the_results": {"notes": ["The structure was relaxed as a metal's, since r²SCAN leaves it no gap.", "The remaining notes are on the crystal's structure and ground state.", "The crystal's relaxation began in space group C2/m with 11 atoms in the primitive cell, and didn't keep that symmetry.", "DFT often gives a metal weak moments that the real one lacks, so this one's may not be real."]}, "run_times": {"this_property": ["HSE06 single point with band energies, 3 runs (22 atoms, 30 k-points, spin-polarised): from 1.9 min to 2.5 min (both of those: bands at 13 k-points) on 32 vCPUs (AMD EPYC), summing to 6.5 min.", "PBEsol+U single point, 2 runs (22 atoms, 8 k-points, spin-polarised): 24 to 35 s each on 4 vCPUs (AMD EPYC).", "PBEsol+U search for the lowest filling of the orbitals (22 atoms, 8 k-points, spin-polarised, light settings): 11 min on 4 vCPUs (AMD EPYC).", "Together these used 4.2 vCPU-hours."]}}